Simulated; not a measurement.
{"formula": "Mo0.25Cr0.75P4", "space_group": "C2/c", "property": "random alloy", "of": {"alloy": "Mo1-xCrxP4", "x": 0.75}, "method": {"name": "r²SCAN on a special quasirandom cell of 80 atoms, at 0 K and without the entropy of mixing", "program": "The DFT code, and icet 4.0 for the arrangement", "known_error": "We have no test on such alloys, and in our tests on eight alloys of two metals, the mixing energy missed the measured or fitted one by 17 meV per atom on average, and by 48 in Cu–Au."}, "notes": ["In our tests two codes' mixing energies differed by up to 1.3 meV per atom, which here would be 0.03 eV in the interaction parameter.", "In our tests on metals, r²SCAN made strong magnets' moments 14% too large on average, and gave moments to many that have no magnetic order, which can also shift a mixing energy.", "Without a U, r²SCAN's gap in a compound with moments on an open d shell can be several times too narrow, or missing.", "The cell holds only 4 Mo atoms, so it is a rough stand-in for a random alloy.", "The distances are means over each shared site's 6 nearest atoms.", "r²SCAN puts the magnetic metals Cr, Fe and Co too low in energy beside many of their compounds, so one that has been made can seem unstable, most of all where that element is among its competing phases. In our tests, the formation energies of CoSb, Co₂P, Zr₂Co, HfCo₂, FeGe, FeSi and Cr₃Si lay about 0.1 to 0.2 eV per atom above measured ones, but those of Pt's alloys with Cr or Fe (CrPt₃, FePt, FePt₃ and Fe₃Pt) lay about as far below."], "structure": {"cell": {"a": 5.224, "b": 10.912, "c": 5.887, "beta": 111.01}, "sites": [[{"Mo": 0.25, "Cr": 0.75}, "4e", 0, 0.0662, 0.25], ["P", "8f", 0.2255, 0.2749, 0.8111], ["P", "8f", 0.2256, 0.4131, 0.3191]], "relaxed_in": "r²SCAN", "starting_structure": "one between the relaxed MoP4 and CrP4, both begun in the structure of MoP4, which is a measured one from the Crystallography Open Database"}, "values": {"mixing_energy_meV_per_atom": 10.6, "interaction_parameter_eV_per_shared_site": 0.283, "formation_energy_eV_per_atom": -0.325, "net_spin_moment_μB_per_atom": 0.0, "mean_sizes_of_spin_moments_in_atomic_spheres_μB": {"Cr": 1.34, "Mo": 0.21}, "density_g_per_cm3": 3.96, "volume_Å3_per_atom": 15.67, "volume_above_vegards_law_percent": -0.4, "mean_nearest_neighbour_distances_Å": {"Mo–P": 2.42, "Cr–P": 2.36}}, "ground_state": {"method": "r²SCAN", "program": "dft", "energy_above_hull_meV_per_atom": 13}, "notes_on_the_results": {"notes": ["The cell has no gap in r²SCAN, so HSE06 wasn't run.", "The mixing energy takes the end members on the cell's own k-points, and would be 10.6 meV per atom with them on their usual meshes. In our tests on small cells of metals, the k-points left errors of up to 4 meV per atom in the mixing energy.", "The cell's spins were started in the antiferromagnetic order that was found for CrP4. No other start was tried, so a lower state may exist, and a real alloy's spins may be disordered. The mixing energy is taken from each end member's own lowest state, which for MoP4 has no moments.", "The structure is the supercell's average, in MoP4's symmetry, and the atoms lie up to 0.12 Å from its sites. A learned potential took the relaxation's first steps, and DFT finished it.", "The formation energy is relative to antiferromagnetic bcc Cr, bcc Mo and black P (measured enthalpies usually start from red P or else from white P, which lies higher)."]}, "run_times": {"this_property": ["The learned potential PET-MAD, first guess at the structure, which DFT may not use (10 atoms): 9 s on 4 vCPUs (Intel Xeon).", "r²SCAN single point, 2 runs (10 atoms): 9 s (60 k-points, spin-polarised) and 10 s (240 k-points, light settings) on 4 vCPUs (AMD EPYC).", "r²SCAN single point, 2 runs (10 atoms): 9 s (600 k-points) and 9 s (240 k-points, spin-polarised, light settings) on 16 vCPUs (AMD EPYC).", "r²SCAN relaxation, 2 runs (10 atoms): 8 s (108 k-points, 6 steps) and 9 s (240 k-points, 4 steps) on 16 vCPUs (AMD EPYC).", "r²SCAN single point with band energies, 2 runs (10 atoms, 288 k-points): 13 s (bands at 398 k-points) and 20 s (bands at 1,373 k-points) on 16 vCPUs (AMD EPYC).", "r²SCAN single point with band energies, 2 runs (10 atoms, 288 k-points): 13 s (bands at 17 k-points) and 14 s (bands at 30 k-points) on 4 vCPUs (AMD EPYC).", "The learned potential PET-OMat, first guess at the structure, which DFT may not use (10 atoms): 6 s on 4 vCPUs (AMD EPYC).", "r²SCAN single point, 6 runs (10 atoms): from 6 s (240 k-points, light settings) to 8 s (288 k-points) on 4 vCPUs (AMD EPYC), summing to 40 s.", "r²SCAN single point, 32 runs: from 4 s (10 atoms, 240 k-points, spin-polarised, light settings) to 4.1 min (80 atoms, 80 k-points, spin-polarised) on 16 vCPUs, summing to 10 min.", "r²SCAN relaxation, 8 runs: from 5 s (10 atoms, 120 k-points, 6 steps) to 7.5 min (80 atoms, 36 k-points, spin-polarised, 6 steps) on 16 vCPUs, summing to 9.0 min.", "r²SCAN single point with band energies, 3 runs (20 atoms, 126 k-points, spin-polarised): from 19 s (bands at 17 k-points) to 28 s (bands at 127 k-points) on 16 vCPUs (Intel Xeon), summing to 72 s.", "The learned potential PET-OMat, relaxations of the shaken end members, with the choice of their supercell (80 atoms): 51 s on 4 vCPUs (AMD EPYC).", "icet and the learned potential PET-OMat, search for a special quasirandom structure, and its relaxation to start DFT from (80 atoms): 28 s on 4 vCPUs (AMD EPYC).", "Together these used 5.9 vCPU-hours.", "Its runs, timed or not, include those on its pure end members."]}}